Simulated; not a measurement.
{"formula": "Y2MgCu3Ga4", "space_group": "P-4m2", "property": "electric field gradients and quadrupole couplings", "method": {"name": "r²SCAN", "program": "dft", "known_error": "In our tests on 74 crystals, 83 quadrupole couplings of various elements lay typically 10% from the measured ones, and within 25% four times in five, though small ones can be far off."}, "notes": ["The gradients are for atoms at rest. Vzz is the tensor's principal value of largest size. A coupling is the size of eQVzz/h, for the isotope's tabulated quadrupole moment Q (Stone, IAEA, INDC(NDS)-0833, 2021). A site's number counts its element's sites in the structure's order."], "caution": "Some of these results are doubtful; see the notes after them.", "values": {"sites": {"Y": {"Vzz_1e21_V_per_m2": 4.95, "asymmetry": 0.28}, "Mg": {"Vzz_1e21_V_per_m2": -0.61, "asymmetry": 0.0, "isotope": "25Mg", "quadrupole_coupling_size_MHz": 2.92, "highest_NQR_line_MHz": 0.877}, "Cu1": {"Vzz_1e21_V_per_m2": -1.18, "asymmetry": 0.0, "Vzz_axis": "along c", "isotope": "63Cu", "quadrupole_coupling_size_MHz": 6.28, "highest_NQR_line_MHz": 3.14}, "Cu2": {"Vzz_1e21_V_per_m2": 0.23, "asymmetry": 0.52, "Vzz_axis": "along c (towards a neighbouring Ga)", "isotope": "63Cu", "quadrupole_coupling_size_MHz": 1.23, "highest_NQR_line_MHz": 0.643}, "Ga1": {"Vzz_1e21_V_per_m2": -4.25, "asymmetry": 0.0, "isotope": "69Ga", "quadrupole_coupling_size_MHz": 17.6, "highest_NQR_line_MHz": 8.8}, "Ga2": {"Vzz_1e21_V_per_m2": -4.25, "asymmetry": 0.0, "isotope": "69Ga", "quadrupole_coupling_size_MHz": 17.6, "highest_NQR_line_MHz": 8.79}, "Ga3": {"Vzz_1e21_V_per_m2": 1.62, "asymmetry": 0.96, "isotope": "69Ga", "quadrupole_coupling_size_MHz": 6.68, "highest_NQR_line_MHz": 3.82}}}, "structure": {"cell": {"a": 4.061, "c": 10.742}, "sites": [["Y", "2g", 0, 0.5, 0.2644], ["Mg", "1a", 0, 0, 0], ["Cu", "1b", 0.5, 0.5, 0], ["Cu", "2g", 0, 0.5, 0.6282], ["Ga", "1c", 0.5, 0.5, 0.5], ["Ga", "1d", 0, 0, 0.5], ["Ga", "2g", 0, 0.5, 0.8475]], "relaxed_in": "r²SCAN", "starting_structure": "a calculated one from the Alexandria database"}, "ground_state": {"method": "r²SCAN", "program": "dft", "energy_above_hull_meV_per_atom": 49, "magnetic_order": "none"}, "notes_on_the_results": {"notes": ["At Cu2, a coarser mesh of k-points changes the gradient by 8%.", "By Löwdin's projections, Cu1's d orbitals hold 9.73 electrons, and dxy + dx²−y² − (dxz + dyz)/2 − dz² is +0.03, with z along the axis of Vzz; Cu2's d orbitals hold 9.67 electrons, and dxy + dx²−y² − (dxz + dyz)/2 − dz² is 0.00, with z along the axis of Vzz. These counts move charge from anions to cations, so they compare only between sites with like neighbours, and to about 0.03 electron. A positive imbalance makes Vzz more positive, but uneven p orbitals, which aren't counted, often outweigh it.", "At Y, Mg, Ga1, Ga2 and Ga3, a coarser mesh of k-points may change the gradient by up to a quarter, or by 0.04 × 10²¹ V/m² where it is small.", "Where the asymmetry is near 1, Vzz's sign and axis say little."]}, "run_times": {"this_property": ["r²SCAN single point with electric field gradients (10 atoms, 2,250 k-points): 35 s on 16 vCPUs (AMD EPYC).", "r²SCAN single point with electric field gradients (10 atoms, 1,024 k-points): 45 s on 4 vCPUs (AMD EPYC).", "r²SCAN single point (10 atoms, 486 k-points): 42 s on 4 vCPUs (AMD EPYC).", "Together these used 15 vCPU-minutes."]}}